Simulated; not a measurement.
{"formula": "Ba2CrTaO6", "space_group": "Fm-3m", "property": "phonon spectrum", "method": {"name": "harmonic phonons by finite displacements in r²SCAN+U", "program": "The DFT code for the forces and phonopy 4.13 for the interpolation, with our own scripts for the force constants and sums", "known_error": "In our tests of r²SCAN on magnetic insulators, mostly with a U, the highest optical frequency at Γ, without any longitudinal shift, was typically 1% from the measured one and at worst 35% (17 crystals), and the entropy, which lacks the spins' part, up to 22% too low (4)."}, "notes": ["The force constants are from frozen waves at 4 distinct wavevectors, on a superlattice that is at least 11 Å across.", "Its magnetic state has less symmetry than its space group, as has any distortion that comes with it, which can split modes, and where it makes two kinds of one named point, the softer is listed.", "The LO–TO splitting is from Born charges and ε∞ found by perturbation theory with PBEsol+U, on the crystal as relaxed in PBEsol+U, with a U of 2.8 eV on Cr, so the longitudinal modes and the highest frequency are less sure than the rest.", "The sums over the modes are given whether or not the crystal survives to each temperature, and leave out anharmonicity, thermal expansion and the spins' part.", "An instability between the calculated wavevectors could be missed, as could a weak one to a uniform strain.", "The Debye temperature is that of a Debye spectrum with the same mean frequency, and can lie far from the usual one, which rests on the sound waves.", "The dispersion's lines are in the reciprocal axes of the conventional cell, and run from Γ up to the wave that doubles the primitive cell. A point with * is interpolated, which is least sure for the lowest branches, and can make a real mode imaginary. At ζ = 0 the longitudinal modes have their shift for that direction. The moments make some equivalent directions unlike. Each line is only one of those, and its indices don't say which.", "The values leave out spin–orbit coupling.", "The remaining notes are on the crystal's structure and ground state.", "In our tests on oxides, the gap in r²SCAN with a U missed measured ones by 0.5 eV on average, and was about as often too wide as too narrow.", "r²SCAN+U can choose the wrong magnetic order, or give one to a crystal that really has none."], "caution": "The crystal's structure or ground state is in some doubt; see the notes after the results.", "values": {"has_imaginary_modes": false, "highest_frequency_cm-1": 793, "optical_frequencies_at_gamma_cm-1": [131, 131, 131, 148, 148, 149, 176, 177, 177, 278, 278, 279, 308, 308, 310, 326, 326, 327, 421, 422, 422, 512, 512, 513, 563, 564, 793], "frequencies_at_zone_boundary_cm-1": {"L": [91, 91, 104, 112, 112, 126, 172, 172, 185, 215, 216, 253, 258, 282, 293, 294, 336, 338, 361, 362, 403, 404, 445, 474, 519, 520, 556, 557, 717, 772], "X": [97, 97, 106, 107, 107, 153, 153, 157, 158, 197, 246, 257, 257, 308, 308, 309, 309, 338, 364, 364, 392, 392, 464, 467, 489, 494, 494, 569, 708, 771]}, "dispersion_cm-1": {"(ζ, 0, 0)": {"ζ = 0": [0, 0, 0, 131, 131, 131, 148, 149, 155, 176, 177, 177, 278, 279, 307, 308, 308, 310, 326, 327, 421, 422, 422, 444, 512, 513, 563, 564, 664, 793], "ζ = 1/2*": [75, 75, 112, 119, 119, 119, 152, 152, 168, 188, 221, 222, 266, 297, 298, 312, 315, 322, 333, 333, 414, 416, 443, 460, 508, 509, 529, 573, 697, 785], "ζ = 1": [97, 97, 106, 107, 107, 153, 153, 157, 158, 198, 248, 257, 257, 307, 308, 313, 313, 336, 363, 364, 391, 392, 464, 467, 488, 494, 495, 571, 709, 770]}, "(ζ, ζ, 0)": {"ζ = 0": [0, 0, 0, 131, 131, 131, 148, 149, 155, 176, 177, 177, 278, 279, 307, 308, 308, 310, 326, 327, 421, 422, 422, 444, 512, 513, 563, 564, 664, 793], "ζ = 1/2*": [79, 92, 106, 113, 120, 132, 157, 172, 175, 217, 222, 234, 269, 276, 299, 318, 323, 330, 359, 360, 394, 406, 457, 465, 506, 514, 550, 551, 712, 775], "ζ = 1": [97, 97, 106, 107, 107, 153, 153, 157, 158, 197, 246, 257, 257, 308, 308, 309, 309, 338, 364, 364, 392, 392, 464, 467, 489, 494, 494, 569, 708, 771]}, "(ζ, ζ, ζ)": {"ζ = 0": [0, 0, 0, 131, 131, 131, 148, 149, 155, 176, 177, 177, 278, 279, 307, 308, 308, 310, 326, 327, 421, 422, 422, 444, 512, 513, 563, 564, 664, 793], "ζ = 1/4*": [61, 61, 108, 117, 124, 124, 154, 159, 159, 201, 201, 204, 285, 286, 294, 298, 326, 326, 336, 336, 416, 416, 433, 460, 515, 515, 560, 562, 685, 787], "ζ = 1/2": [91, 91, 104, 112, 112, 126, 172, 172, 185, 215, 216, 253, 258, 282, 293, 294, 336, 338, 361, 362, 403, 404, 445, 474, 519, 520, 556, 557, 717, 772]}}, "density_of_states": {"bin_width_cm-1": 40, "percent_of_modes": [0, 2, 14, 7, 8, 7, 7, 10, 10, 6, 4, 6, 7, 4, 2, 0, 0, 3, 0, 3]}, "mean_frequency_cm-1": 322, "mean_frequency_by_element_cm-1": {"Ba": 122, "Cr": 294, "Ta": 185, "O": 416}, "debye_temperature_of_the_mean_frequency_K": 617, "widest_gap_cm-1": 91, "branch_groups": [{"branches": 24, "range_cm-1": [0, 474], "kinetic_energy_percent": {"O": 50, "Ba": 25, "Cr": 12, "Ta": 12}}, {"branches": 4, "range_cm-1": [488, 573], "kinetic_energy_percent": {"O": 99}}, {"branches": 1, "range_cm-1": [664, 719], "kinetic_energy_percent": {"O": 96}}, {"branches": 1, "range_cm-1": [766, 793], "kinetic_energy_percent": {"O": 99}}], "zero_point_energy_meV_per_atom": 59.8, "vibrational_free_energy_meV_per_atom": {"50 K": 60, "100 K": 58, "200 K": 48, "298 K": 30, "600 K": -63, "1000 K": -242}, "vibrational_entropy_J_per_K_mol_atoms": {"50 K": 1.3, "100 K": 5.2, "200 K": 13.9, "298 K": 21.2, "600 K": 36.6, "1000 K": 48.8}, "isochoric_heat_capacity_J_per_K_mol_atoms": {"50 K": 3.2, "100 K": 8.7, "200 K": 16.3, "298 K": 20.0, "600 K": 23.4, "1000 K": 24.4}, "isochoric_specific_heat_at_298_K_J_per_g_K": 0.331, "mean_on_site_force_constant_N_per_m": {"Ba": 135, "Cr": 290, "Ta": 473, "O": 186}, "rms_displacement_along_one_axis_at_298_K_Å": {"Ba": 0.067, "Cr": 0.053, "Ta": 0.049, "O": 0.073}, "rms_displacement_along_one_axis_at_0_K_Å": {"Ba": 0.033, "Cr": 0.035, "Ta": 0.025, "O": 0.055}}, "structure": {"cell": {"a": 8.061}, "sites": [["Ba", "8c", 0.25, 0.25, 0.25], ["Cr", "4a", 0, 0, 0], ["Ta", "4b", 0.5, 0.5, 0.5], ["O", "24e", 0.2519, 0, 0]], "relaxed_in": "r²SCAN+U (U = 1 eV on Cr)", "starting_structure": "a calculated one from the Alexandria database"}, "ground_state": {"method": "r²SCAN+U", "program": "dft", "energy_above_hull_meV_per_atom": 0, "magnetic_order": "antiferromagnetic"}, "notes_on_the_results": {"notes": ["The optical frequencies at Γ are without the shift of the longitudinal modes, which takes none above the highest.", "The zone's boundary is listed only where a wave doubles the cell. The softest mode there has 68% of its kinetic energy on Ba and 28% on Ta, and moves the atoms mostly across the wavevector. Ba moves furthest.", "The forces are those of its calculated antiferromagnetic order at 0 K.", "The remaining notes are on the crystal's structure and ground state.", "In rougher runs, whose k-points may differ, another magnetic order lies only 1.8 meV per Cr above the one that is given, and has a gap in r²SCAN+U that is about 0.5 eV wider."]}, "run_times": {"this_property": ["r²SCAN+U single point (20 atoms, 64 k-points, spin-polarised): 21 s on 4 vCPUs (AMD EPYC).", "r²SCAN+U single point, 29 runs (spin-polarised): from 8 s (20 atoms, 64 k-points) to 32 s (40 atoms, 32 k-points) on 16 vCPUs (AMD EPYC), summing to 9.7 min.", "PBEsol+U single point, 2 runs (20 atoms, spin-polarised): 9 s (36 k-points) and 19 s (150 k-points) on 4 vCPUs (AMD EPYC).", "PBEsol+U relaxation (20 atoms, 36 k-points, spin-polarised, 5 steps): 18 s on 4 vCPUs (AMD EPYC).", "PBEsol+U single point with band energies (20 atoms, 150 k-points, bands at 45 k-points, spin-polarised): 14 s on 16 vCPUs (AMD EPYC).", "PBEsol+U single point with band energies (20 atoms, 150 k-points, bands at 12 k-points, spin-polarised): 24 s on 4 vCPUs (AMD EPYC).", "PBEsol+U DFPT permittivity and Born charges with their ground state (20 atoms, 64 k-points, further k-points of its own for the field's response, spin-polarised): 53 s on 16 vCPUs (AMD EPYC).", "phonopy, phonon spectrum and thermal properties from given force constants (10 atoms): 3 s on 4 vCPUs (AMD EPYC).", "phonopy, phonon density of states from given force constants (10 atoms): 2 s on 4 vCPUs (AMD EPYC).", "phonopy, phonon dispersion from given force constants (10 atoms): 1 s on 4 vCPUs (AMD EPYC).", "Together these used 3.0 vCPU-hours."]}}